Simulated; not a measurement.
{"formula": "Y2SiO4(CO3)", "space_group": "P-1", "property": "refractive index and optical absorption", "method": {"name": "r²SCAN by independent particles, moved to HSE06's gap, without excitons, local fields, phonons or spin–orbit coupling", "program": "dft", "known_error": "In our tests on 54 crystals with direct gaps over 1.2 eV, it missed the refractive index measured below the gap by 3% on average, while Abbe numbers were about a quarter too high, and absorption near the edge was often only half the measured."}, "notes": ["The onsets share the error of HSE06's gap. In our tests on 19 crystals other than halides to which it gave over 6 eV, HSE06 missed the measured gap, mostly an edge of absorption, by 0.65 eV on average, and was usually too narrow.", "Coordinates of k are in the reciprocal axes of the conventional cell.", "The remaining notes are on the crystal's structure and ground state.", "The gap in r²SCAN is typically 20 to 30% too narrow, by our tests."], "values": {"refractive_index_at_long_wavelengths": 1.77, "electronic_permittivity": 3.14, "refractive_index_at_589_nm": 1.79, "refractive_index_at_589_nm_by_polarisation": {"at 17° from c": 1.73, "at 33° from b": 1.81, "at 43° from a": 1.82}, "birefringence_at_long_wavelengths": 0.082, "birefringence_at_589_nm": 0.086, "abbe_number": 63, "onset_of_direct_absorption_at_1_per_μm_eV": 7.05, "onset_above_band_gap_eV": 0.17, "onset_of_direct_absorption_at_10_per_μm_eV": 7.67, "direct_absorption_at_589_nm_per_μm": 0, "efficiency_of_an_ideal_solar_cell_0.5_μm_thick_by_direct_absorption_percent": 0.0}, "measured": ["Measured: refractive index 1.824 (iimoriite, at 589 nm, triclinic mineral)."], "structure": {"cell": {"a": 6.464, "b": 6.579, "c": 6.654, "alpha": 95.63, "beta": 116.35, "gamma": 92.57}, "sites": [["Y", "2i", 0.2438, 0.3316, 0.3113], ["Y", "2i", 0.2489, 0.0857, 0.7983], ["Si", "2i", 0.2365, 0.842, 0.2586], ["C", "2i", 0.3054, 0.5891, 0.7666], ["O", "2i", 0.0204, 0.2482, 0.9377], ["O", "2i", 0.1566, 0.7158, 0.75], ["O", "2i", 0.1679, 0.0161, 0.4115], ["O", "2i", 0.2348, 0.403, 0.6653], ["O", "2i", 0.3725, 0.6678, 0.4071], ["O", "2i", 0.3862, 0.9666, 0.1591], ["O", "2i", 0.4775, 0.3537, 0.122]], "relaxed_in": "r²SCAN", "starting_structure": "a measured one from the Crystallography Open Database"}, "ground_state": {"method": "r²SCAN", "program": "dft", "energy_above_hull_meV_per_atom": 0, "magnetic_order": "none"}, "notes_on_the_results": {"notes": ["Every transition is moved up by 1.31 eV, which makes the least direct gap 6.93 eV, as in HSE06. The band gap in HSE06 is 6.88 eV, and without phonons nothing is absorbed between the two.", "The transition across r²SCAN's least direct gap, at a point near k = (0.08, 0.33, 0.42), is forbidden or nearly so: its Kane energy 2|p|²/m is under 0.01 eV. The first transition at that point whose mean Kane energy is 1 eV or more lies 1.45 eV higher.", "Some polarisation reaches 1 per μm at 7.03 eV, and at 7.48 eV all of them do, a spread of 0.45 eV.", "Up to 14 eV, the mean ε₂, smoothed, has peaks of 4.2 at 10.0 eV and 4.5 at 11.1 eV."]}, "run_times": {"this_property": ["HSE06 single point with band energies (22 atoms, 3×3×3 k-mesh, bands at 5 k-points): 64 s on 16 vCPUs (AMD EPYC).", "r²SCAN single point with independent-particle optics, 2 runs (22 atoms, 72 k-points): 7 s (1 k-point for the optics, 62 empty bands) and 7.6 min (82 empty bands) on 16 vCPUs (AMD EPYC).", "Together these used 2.3 vCPU-hours."]}}